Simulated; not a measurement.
{"fragment": "H2O", "formula": "H2O", "face": "Ru(10-15)", "about": "Part of a network of reactions for the thermal atomic layer deposition of Ru on itself. The slab was cut from the crystal at rev-vdW-DF2's lattice (a = 2.711, c = 4.276 Å), and is 7.2 Å thick, with its lowest 50% of atoms held. It has narrow (0001) terraces, between steps of both close-packed sorts. In rev-vdW-DF2's tests of this slab with Cl, CO and an adatom, a finer k-mesh than the energies' moved an energy of adsorption by up to 0.01 eV (0.6%), a wider cell (where the site was the same) by 0.01 eV (0.6%), and more held layers by 0.13 eV (7.0%), where the percentages are of those energies' mean size.", "method": "Plane-wave PAW DFT. rev-vdW-DF2 made the structures and vibrations, from starts that learned potentials proposed, and r²SCAN+rVV10, optB88-vdW and RPBE are single points on those structures. optB88-vdW is close kin to rev-vdW-DF2, so their agreement shows little, and RPBE has no dispersion, so it binds large fragments too weakly. A star marks what is adsorbed. Each fragment is alone in its cell on a clean face, where a film that grows is crowded and rough. Energies are electronic, with no zero-point energy unless they say so. The slab is Ru80, with its lowest 40 atoms held, in a cell of 1.35 nm² by 22.5 Å, with a dipole correction. Its k-mesh is 2×2 shifted for structures and 3×3 for energies, which are extrapolated from a Gaussian smearing of 0.2 eV. Each energy had a search for lower electronic states. rev-vdW-DF2's also tested for a magnet, and the other methods have spin only where it found one. Free molecules and solids were relaxed in rev-vdW-DF2 too, in cells and meshes of their own, and each method has one cutoff for them and the slab. Atoms count as bonded within 1.22 times the sum of their covalent radii plus 0.1 Å, and hollows of different stacking aren't told apart. Wavenumbers are with the slab held still, so by the reduced mass the stretch of a bond to one of its atoms is too low, by up to about half where that atom is much the lighter.", "search": "The learned potential PET-MAD relaxed 32 starts, which were made by docking it at random sites. It then tried 16 changes to the lowest. Another learned potential relaxed 96 more starts. DFT relaxed 3 of the proposed structures.", "known_errors": ["Against 9 binding energies of H, O and small molecules on Ru, Rh and Ir, derived from measurements, the mean absolute error was 0.33 eV (29% of the mean size) in rev-vdW-DF2, 0.49 (43%) in r²SCAN+rVV10, 0.33 (29%) in optB88-vdW and 0.29 (25%) in RPBE. In rev-vdW-DF2, all of them were too strong. RPBE's error is mostly that of NH₃ and two alkanes, which it binds too weakly or not at all. In rev-vdW-DF2, 7 differences between them of over 0.2 eV (0.61 on average) were 25% off, and 100% had the right sign. So rev-vdW-DF2 missed our pass mark (0.2 eV and 25%, with differences under 50% off and 85% right in sign). Trends between faces are barely tested. No measured case had a halogen, a precursor or a large ligand, or was on Mo or a compound.", "A random 75 early fragments were searched again, about three times as hard and from another seed. In rev-vdW-DF2 that found a state over 0.1 eV lower (3% of a mean formation energy) in 6 of them, by at most 0.8 eV. The larger ones among them had had about 50 to 65 starts on PET-MAD, where later ones have 112."], "adsorption_energy_eV": {"reaction": "H2O(g) → H2O*", "rev-vdW-DF2": -0.84, "r²SCAN+rVV10": -1.0, "optB88-vdW": -0.83, "RPBE": -0.41, "range": "0.59 eV, 77% of their mean size (0.17 eV without RPBE)", "signs": "agree"}, "desorption": {"about": "Whole, by detailed balance with an ideal gas, assuming that every collision sticks with no barrier, on 15 sites a nm². It may react sooner. The adsorbate's atoms vibrate harmonically on a rigid slab, with imaginary modes and those under 50 cm⁻¹ raised to that, which understates the entropy of what is loosely bound.", "°C": [200, 300, 400], "rev-vdW-DF2_zero_point_change_on_adsorbing_eV": 0.07, "free_energy_of_adsorption_at_10_Pa_eV": {"rev-vdW-DF2": [0.22, 0.43, 0.64], "r²SCAN+rVV10": [0.06, 0.27, 0.48], "optB88-vdW": [0.23, 0.44, 0.64], "RPBE": [0.65, 0.86, 1.06]}, "log10_rate_constant_per_s": {"rev-vdW-DF2": [6.6, 8.0, 9.0], "r²SCAN+rVV10": [4.9, 6.6, 7.8], "optB88-vdW": [6.7, 8.1, 9.0], "RPBE": [11.2, 11.8, 12.2], "range": [6.3, 5.2, 4.4], "range_without_RPBE": [1.8, 1.5, 1.2]}}, "in_rev-vdW-DF2": {"bonded": "O to 1 Ru", "bonds_to_the_slab_Å": {"O1–Ru(s)": [2.24]}, "own_bonds_Å": {"O1–H2": 0.98, "O1–H3": 0.99}, "bader_charge_e": 0.02, "bader_charges_e": {"O1": -1.11, "H2": 0.57, "H3": 0.57}, "work_function_eV": {"clean": 4.87, "with_it": 4.76}, "d_band_centre_of_the_bonded_atoms_when_clean_eV": -1.32, "largest_move_of_a_slab_atom_Å": 0.04, "wavenumbers_cm-1": "61 87 104 266 569 599 1544 3441 3504", "poses_and_their_eV_above_it_on_the_structures_mesh": [["O to 1 Ru", 0.0], ["O to 1 Ru", 0.06], ["O to 1 Ru", 0.14]], "structure_Å": "O1 0.00 0.00 1.65; H2 -0.47 -0.85 1.48; H3 -0.68 0.68 1.43; Ru(s) 1.38 0.15 -0.11"}, "run_times": ["a search for a fragment's poses with the learned potential PET-MAD (83 atoms): 184 s on 16 vCPUs (AMD EPYC).", "relaxations with a learned potential, and not DFT (83 atoms): 17 s on one shared H100.", "rev-vdW-DF2 relaxation of a slab, 4 runs (80 to 83 atoms): 45 to 113 s each on 16 vCPUs (AMD EPYC).", "rev-vdW-DF2 single point on a slab, with a search for lower electronic states, 3 runs (80 to 83 atoms): 29 to 438 s each on 16 vCPUs (AMD EPYC).", "r²SCAN+rVV10 single point on a slab, with a search for lower electronic states, 2 runs (80 to 83 atoms): 156 to 237 s each on 16 vCPUs (AMD EPYC).", "optB88-vdW single point on a slab, with a search for lower electronic states, 2 runs (80 to 83 atoms): 54 to 94 s each on 16 vCPUs (AMD EPYC, Intel Xeon).", "RPBE single point on a slab, with a search for lower electronic states, 2 runs (80 to 83 atoms): 37 to 55 s each on 16 vCPUs (AMD EPYC).", "rev-vdW-DF2 force constants of an adsorbate by finite differences in the DFT code (83 atoms): 609 s on 16 vCPUs (AMD EPYC)."]}